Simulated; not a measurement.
{"formula": "BaCaMgP2", "space_group": "Cmc2_1", "property": "electric field gradients and quadrupole couplings", "method": {"name": "r²SCAN+rVV10", "program": "dft", "known_error": "In our tests on 74 crystals, 83 quadrupole couplings of various elements lay typically 10% from the measured ones, and within 25% four times in five, though small ones can be far off."}, "notes": ["The gradients are for atoms at rest. Vzz is the tensor's principal value of largest size. A coupling is the size of eQVzz/h, for the isotope's tabulated quadrupole moment Q (Stone, IAEA, INDC(NDS)-0833, 2021). A site's number counts its element's sites in the structure's order."], "caution": "Some of these results are doubtful; see the notes after them.", "structure": {"cell": {"a": 4.34, "b": 17.305, "c": 6.976}, "sites": [["Ba", "4a", 0, 0.1988, 0], ["Ca", "4a", 0, 0.0271, 0.2953], ["Mg", "4a", 0, 0.4078, 0.131], ["P", "4a", 0, 0.1617, 0.5381], ["P", "4a", 0, 0.4469, 0.5028]], "relaxed_in": "r²SCAN+rVV10", "starting_structure": "a calculated one from the Open Quantum Materials Database"}, "values": {"sites": {"Ba": {"Vzz_1e21_V_per_m2": -7.11, "asymmetry": 0.99, "isotope": "137Ba", "quadrupole_coupling_size_MHz": 40.5, "highest_NQR_line_MHz": 23.4}, "Ca": {"Vzz_1e21_V_per_m2": 1.92, "asymmetry": 0.28, "isotope": "43Ca", "quadrupole_coupling_size_MHz": 1.9, "highest_NQR_line_MHz": 0.403}, "Mg": {"Vzz_1e21_V_per_m2": 0.95, "asymmetry": 0.93, "Vzz_axis": "at 89° to its shortest bond (to P)", "isotope": "25Mg", "quadrupole_coupling_size_MHz": 4.55, "highest_NQR_line_MHz": 1.22}, "P1": {"Vzz_1e21_V_per_m2": -1.84, "asymmetry": 0.7}, "P2": {"Vzz_1e21_V_per_m2": 2.03, "asymmetry": 0.37}}}, "ground_state": {"method": "r²SCAN+rVV10", "program": "dft", "energy_above_hull_meV_per_atom": 0, "magnetic_order": "none"}, "notes_on_the_results": {"notes": ["Where the asymmetry is near 1, Vzz's sign and axis say little.", "The remaining notes are on the crystal's structure and ground state.", "At its size, the gap in r²SCAN+rVV10 is typically 20 to 40% too narrow, by our tests, and can be under half the real one."]}, "run_times": {"this_property": ["r²SCAN+rVV10 single point with electric field gradients (10 atoms, 162 k-points): 20 s on 4 vCPUs (AMD EPYC)."]}}